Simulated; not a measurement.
{"formula": "HfS3", "space_group": "P2_1/m", "property": "vacancy", "of": {"defect": "S vacancy", "site": ["S", "2e", 0.0302, 0.25, 0.8277], "charge": 0}, "method": {"name": "r²SCAN+rVV10 supercell, relaxed in a fixed cell", "program": "dft", "known_error": "In 25 pure metals the vacancy's energy was 0.3 eV from the measured one on average and up to 1.1 eV off, and five vacancies other than O's in compounds with a gap were 0.2 to 1.1 eV too low; no alloy or metallic compound was checked, and of magnetic compounds only two oxides, whose O vacancies were 0.3 and 0.9 eV too high."}, "notes": ["It is in a supercell of 64 atoms that repeats every 11.5 Å.", "In the compound the chemical potential of S is at most its element's, and wherever it is lower, the vacancy costs less by as much.", "Only the neutral defect was calculated, though in a crystal with a gap a charged one may cost less.", "An element's sites are numbered in the order in which the structure lists them.", "The values leave out spin–orbit coupling.", "The remaining notes are on the crystal's structure and ground state.", "The gap in r²SCAN+rVV10 is typically 20 to 30% too narrow, by our tests."], "values": {"formation_energy_with_its_atom_put_in_its_element_eV": 0.5, "the_same_with_no_atom_moved_eV": 1.29, "element_as": "orthorhombic S₈ (space group Fddd)", "change_of_net_moment_muB": 0.0}, "structure": {"cell": {"a": 5.104, "b": 3.596, "c": 8.987, "beta": 97.43}, "sites": [["Hf", "2e", 0.2149, 0.25, 0.3453], ["S", "2e", 0.0302, 0.25, 0.8277], ["S", "2e", 0.6233, 0.25, 0.8301], ["S", "2e", 0.7377, 0.25, 0.4466]], "relaxed_in": "r²SCAN+rVV10", "starting_structure": "a calculated one from the Materials Project"}, "ground_state": {"method": "r²SCAN+rVV10", "program": "dft", "energy_above_hull_meV_per_atom": 0, "magnetic_order": "none"}, "notes_on_the_results": {"notes": ["Of the sites that DFT relaxed, the cheapest is S1.", "Relaxing moves the nearest atom, S, by 1.04 Å inwards.", "The crystal's gap in r²SCAN+rVV10 is 1.42 eV, and the vacancy leaves no level deep in it, and no free electrons or holes.", "A learned potential (PET-OMat) gave DFT its first guesses, and found no other low minimum by pushing the atoms around this vacancy. From the undistorted crystal, DFT reached the same energy. Also relaxed: S2, at the same energy (its largest move is S's 1.04 Å). A further site was relaxed only with that potential, which puts S3 higher, though it can misrank them."]}, "run_times": {"this_property": ["The learned potential PET-OMat, relaxations of a supercell with a vacancy (63 atoms, 3 defect positions): 33 s on 16 vCPUs (AMD EPYC).", "r²SCAN+rVV10 relaxation in a fixed cell, 5 runs (9 k-points): from 3.7 min (64 atoms, 4 steps) to 11 min (63 atoms, 9 steps) on 16 vCPUs, summing to 28 min.", "r²SCAN+rVV10 single point, 12 runs (63 atoms): from 48 s (16 k-points) to 4.0 min (9 k-points, spin-polarised) on 16 vCPUs, summing to 26 min.", "r²SCAN+rVV10 single point, 2 runs (8 atoms): 9 s (72 k-points) and 11 s (128 k-points) on 4 vCPUs (Intel Xeon).", "Together these used 14 vCPU-hours.", "Its runs, timed or not, include those on the perfect crystal, but not any shared ones behind its element's energy."]}}